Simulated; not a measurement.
{"property": "local vibrational modes of a defect", "host": "bulk 2H-MoS₂", "formula": "MoS2", "defect": "Se on a site of S paired with an interstitial H", "symbol": "Se_S–H_i", "charge": "+1", "space_group_of_the_host": "P6_3/mmc", "series": ["Local modes of an interstitial H paired with another defect, in bulk 2H-MoS₂", "Local modes of Se_S–H_i in bulk 2H-MoS₂, by charge", "Local modes of Se_S–H_i(+1) across hosts"], "method": "Every value is calculated by DFT, and not measured, in the plane-wave PAW program VASP 6.6.1, and is in the meta-GGA r²SCAN unless it's under another method's name. The cell has 72 sites, on the measured lattice (Physical Review B 65, 0921051, 2002), with one mean-value k-point, a cutoff of 500 eV and the PAW files H_GW, Mo_sv_GW, S_GW and Se_GW. Its charge has a uniform background, and its forces no correction for that. Each run began with a rough one in PBEsol, from neutral atoms, whose mismatch in charge can set off a BRMIX warning there. The form and spin that it starts from were the lowest at this charge in HSE06, in a search of many sites, shapes and spins in our DFT code, on an earlier build, in which this charge is stable for some Fermi levels. That leaves out states whose carrier spreads into the host's bands. Such a search misses a lower form in about 4% of cases. r²SCAN relaxed that start, and moved the light atom (H#1) by ±0.02 Å along three axes. The other force constants began as the perfect supercell's in r²SCAN, with guessed springs for new bonds. Those that a local mode needs were then calculated, by further moves along it, until at least 95% of it lay along calculated moves. That analysis is by our own code. To compare methods, the screened hybrid HSE06 and the GGAs PBEsol and RPBE were each set to relax the defect in that cell, and to move it there along the highest of those modes, up to three (only the highest of a degenerate set), allowing for a small change in their shape. All keep that one lattice. Each method's own would change its values. A stretch's anharmonic levels solve Schrödinger's equation on r²SCAN's curve along that mode alone. That leaves out its coupling to bends, rotation and the neighbours' own motion, which matters most for H between two atoms or in a strong hydrogen bond. There is no dispersion term, spin–orbit coupling, temperature or zero-point expansion of the lattice.", "lab_check": "For modes of H, r²SCAN passed a check against 43 measured lines, mostly stretches, in Si, Ge, III–V and II–VI compounds and oxides. Taking the anharmonic fundamental where one is given, it was 3.3% off on average and 12% at worst, and its changes between defects in one host were 15% off, with the right sign in all 61 that were over 3%. Ten of those stretches have only a harmonic value, which was 5% too high on average. With the same anharmonic shifts, HSE06 was about 4% off (mostly too high), PBEsol 6% (mostly too low) and RPBE 3%. Over both H and heavier atoms, 45 isotope shifts were 4.6% off. Most of the measured lines were read in abstracts, reviews and tables, and no mode in a gap of the host's bands was among them.", "known_error": "In 95 defects in oxides, nitrides and other crystals with wide gaps, a cell of about twice this size changed local modes by 0.5% on average and 2.6% at most, but for one that relaxed otherwise. A 2×2×2 k-mesh changed those of about 120 defects by 0.2% on average and 3% at most. Harder PAW files at 950 eV changed 115 defects' modes by 0.5% on average and 7% at most. Moving every atom changed three defects' by at most 0.2%. A mode near a band's edge can count as local in one cell and not in another, and one can be missed if it's weakly localised, above all in a gap, or if it lies mostly on a displaced neighbour. Under 1,000 cm⁻¹ HSE06's values, which come from its forces, are now and then rough. ", "definitions": "A local mode here lies outside the perfect crystal's phonon bands (over 1% above their top, or in a gap and 2.5% clear of them), and has at least 30% of its kinetic energy on the light atoms and their neighbours. The defect's other atoms may have modes of their own, which are given apart, and only where they were calculated and lie over 2% above the bands. The point group is that of the atoms within about 3 Å of the defect, to 0.05 Å. Modes that it makes degenerate are given as one, at their mean, since the cell's shape and its k-points can split them, and can lower the point group too. Wavenumbers are harmonic unless they're called anharmonic, and are for each element's commonest isotope. Whether a mode shows in infrared absorption or Raman scattering isn't calculated. A light atom's force constants and own wavenumbers are with every other atom held, along its three principal axes, and aren't lines of a spectrum. Its quartiles are those of the wavenumbers among which its kinetic energy along that axis is shared once all atoms move. Inside the host's bands these are rough, since they rest mostly on the perfect crystal's force constants, and are no sharp lines. A small v is a vacancy.", "structure_in_r²SCAN": {"shape": "One H lies between the sites, with 1 S at 1.36 Å. One Se lies on a 3-fold site of S, with 3 Mo at 2.53 Å and 7 S at 3.09 to 3.20 Å. Those two atoms are 4.45 Å apart.", "point_group": "C3v", "atoms_Å": {"H#1": "0.000 0.000 0.000", "S#2": "0.002 0.009 -1.364", "Se#3": "0.002 0.013 -4.449"}, "largest_force_left_eV/Å": 0.007}, "electrons_in_r²SCAN": {"net_spin_μB": 0, "least_gap_within_one_spin_at_the_k_point_eV": 1.32, "energies_of_other_net_spins_above_it_unrelaxed_eV": {"2 μB": 1.31}}, "top_of_the_host's_phonon_bands_in_r²SCAN": "476 cm⁻¹, from the force constants of a perfect cell of 120 sites. Those lack the long-range field of the longest longitudinal optical waves, which may lie higher, or in a gap. Without that field a gap among the optical bands can also close, and a mode in it then isn't listed.", "local_modes": [{"r²SCAN_wavenumber_cm⁻¹": 2459, "degeneracy": 1, "lies": "417% above the host's phonon bands", "motion": "It mainly stretches S#2–H#1.", "shares_of_its_kinetic_energy": {"H#1": 0.97, "S#2": 0.03}, "moves_for_a_longest_of_1": {"H#1": "0.00 0.00 1.00"}, "changes_of_bonds_with_those_moves": {"H#1–S#2": 1.03}, "direction_of_H#1's_move": "0° from the c axis", "isotopes_in_r²SCAN": [{"change": "D in place of H at H#1", "wavenumber_cm⁻¹": 1766, "shift_cm⁻¹": -692.6, "ratio_of_H's_to_D's": 1.392}, {"change": "³⁴S in place of ³²S at S#2", "wavenumber_cm⁻¹": 2457, "shift_cm⁻¹": -2.2}], "anharmonic_in_r²SCAN": {"fundamental_cm⁻¹": 2310, "change_from_the_harmonic_%": -6.1, "first_overtone_cm⁻¹": 4463, "fundamental_with_D_cm⁻¹": 1690, "ratio_of_H's_to_D's": 1.367, "change_in_S#2–H#1_in_Å_and_energy_in_eV": ["-0.302 1.821", "-0.151 0.333", "0.000 0.000", "0.151 0.184", "0.302 0.550", "0.452 0.926", "0.603 1.231"]}, "by_method_cm⁻¹": {"r²SCAN": 2459, "HSE06": 2500, "PBEsol": 2279, "RPBE": 2385}, "methods'_range_as_%_of_their_mean": 9.2}, {"r²SCAN_wavenumber_cm⁻¹": 530, "degeneracy": 2, "split_in_this_cell_into_cm⁻¹": [535, 525], "lies": "11% above the host's phonon bands", "motion": "H#1 moves across its bond to S#2: a bend, or wag.", "shares_of_its_kinetic_energy": {"H#1": 0.75, "S#2": 0.21}, "isotopes_in_r²SCAN": [{"change": "D in place of H at H#1", "no_value": "It then mixes with other modes, or no longer counts as local."}], "by_method_cm⁻¹": {"r²SCAN": 535, "HSE06": 574, "PBEsol": 514, "RPBE": 521}, "methods'_range_as_%_of_their_mean": 11.1}], "light_atoms_in_r²SCAN": [{"atom": "H#1", "neighbours_Å": {"S#2": 1.364}, "principal_axes": [{"axis": "0.00 0.00 1.00", "force_constant_eV/Å²": 21.7, "own_wavenumber_cm⁻¹": 2422, "quartiles_cm⁻¹": [2460, 2460, 2460]}, {"axis": "0.97 0.24 0.00", "force_constant_eV/Å²": 0.9, "own_wavenumber_cm⁻¹": 494, "quartiles_cm⁻¹": [530, 530, 530]}, {"axis": "-0.24 0.97 0.00", "force_constant_eV/Å²": 0.86, "own_wavenumber_cm⁻¹": 481, "quartiles_cm⁻¹": [390, 520, 520]}], "harmonic_zero_point_energy_saved_by_D_meV": 60}], "bonds_by_method_Å": {"H#1–S#2": {"r²SCAN": 1.364, "HSE06": 1.361, "PBEsol": 1.388, "RPBE": 1.371}}, "host_crystal": {"primitive_cell_Å": ["3.1690 0.0000 0.0000", "-1.5845 2.7444 0.0000", "0.0000 0.0000 12.3240"], "supercell_matrices": {"72 sites": [[2, 4, 0], [2, -2, 0], [-1, 0, -1]]}}, "run_times": ["r²SCAN relaxation, force constants and local modes, in VASP, in the small cell (73 atoms): 1,858 s on 16 vCPUs (AMD EPYC).", "HSE06 relaxation and displacements, in VASP, in the small cell (73 atoms): 4,449 s on 32 vCPUs (AMD EPYC).", "PBEsol relaxation and displacements, in VASP, in the small cell (73 atoms): 433 s on 16 vCPUs (AMD EPYC).", "RPBE relaxation and displacements, in VASP, in the small cell (73 atoms): 386 s on 16 vCPUs (AMD EPYC).", "r²SCAN single point at another spin, in VASP, in the small cell (73 atoms): 245 s on 16 vCPUs (AMD EPYC)."]}